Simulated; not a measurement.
{"formula": "HgBeSe2", "space_group": "I-42d", "property": "point defect", "of": {"defect": "Hg vacancy"}, "method": {"name": "HSE06 supercell at one k-point, with the atoms held where r²SCAN left them after a search in PBEsol, and corrected for its size", "program": "VASP 6.6.1, with our DFT code for the band gap and the permittivities, and pydefect 0.10.1 for the correction", "known_error": "This sort of defect wasn't checked systematically, but donors' levels deeper than 0.1 eV were 0.3 eV from measured ones on average, and anion vacancies' 0.5 eV; it binds localised holes less deeply than our study in r²SCAN, by up to 2 eV in the widest gaps."}, "notes": ["Charges from +4 to −2 were calculated, in a supercell of 48 atoms whose images lie 10.6 Å apart. There, at one mean-value k-point, away from Γ, VASP relaxed 25 defect structures with PBEsol, and then, with r²SCAN, the best at each charge that the defect held. A relaxation stops, often at its first step in the second functional, once it is predicted to gain under 4 meV more in the first or 8 meV in the second, and that gain is counted. One that runs out of steps may have up to 50 meV left. The size correction (after Kumagai and Oba) uses a static permittivity of 14.3 to 17.9 by axis.", "At a charge of 0 or above, the vacancy's holes can bond the anions around it in many ways. So further starting structures brought those anions together, or moved one towards the empty site. The most promising new structures, if any, were also relaxed in r²SCAN, and count where it finds them clearly lower. A still lower one isn't ruled out.", "The remaining notes are on the crystal's structure and ground state.", "The gap in r²SCAN is typically 20 to 30% too narrow, by our tests."], "caution": "Some of these results are doubtful; see the notes after them.", "values": {"host_band_gap_eV": 1.86, "stable_charges": [2, 0, -2], "transition_levels": [{"charges": "+2/0", "above_valence_band_eV": 0.46, "below_conduction_band_eV": 1.4}, {"charges": "0/-2", "above_valence_band_eV": 0.58, "below_conduction_band_eV": 1.28}]}, "structure": {"cell": {"a": 5.743, "c": 10.849}, "sites": [["Hg", "4a", 0, 0, 0], ["Be", "4b", 0, 0, 0.5], ["Se", "8d", 0.3128, 0.25, 0.125]], "relaxed_in": "r²SCAN", "starting_structure": "a calculated one from the Alexandria database"}, "ground_state": {"method": "r²SCAN", "program": "our DFT code", "energy_above_hull_meV_per_atom": 30, "magnetic_order": "none"}, "notes_on_the_results": {"notes": ["VASP then ran HSE06 on six of the defect's structures and on the perfect cell, with the atoms held. Those are the states that were stable in r²SCAN or might become so, and the hybrid hasn't tested any other charge. The valence-band top is the perfect cell's highest level, moved by r²SCAN's step from its k-point to the true top, and the gap of 1.9 eV is HSE06's by our DFT code. These values leave out spin–orbit coupling, which narrows the ground state's gap by 0.08 eV.", "As the Fermi level rises through the gap, the defect's charge goes from +2 to 0, then −2. (+2/0) lies 0.46 eV above the valence-band top and 1.40 eV below the conduction-band bottom. It takes more than one electron at once (negative U), and there the charge +1 lies 0.75 eV higher. (0/−2) lies 0.58 eV above the valence-band top and 1.28 eV below the conduction-band bottom. It takes more than one electron at once (negative U), and there the charge −1 lies 0.18 eV higher.", "Counting from the valence-band top, the study from r²SCAN's energies, in the same gap, has (+2/0) at 0.37 eV; (0/−1) at 0.41 eV; (−1/−2) at 0.59 eV. That study's energy at a charge of −1 isn't plain r²SCAN's, whose self-interaction tends to spread a carrier. The trapped hole's energy is taken from its orbital, as calculated in the same structure without that carrier.", "At a charge of −2, its 4 nearest Se (at first 2.67 Å away) move about 0.2 Å inwards. At a charge of 0, one Se atom nearby moves 1.3 Å towards the site, and then has 1 Be at 2.32 Å, 1 Se at 2.43 Å and 1 Hg at 2.68 Å. At a charge of +2, one Se atom nearby moves 3.2 Å, into the empty site, and then has 3 Se at 2.45 to 2.71 Å.", "With self-interaction taken out, the study in r²SCAN traps a hole 0.59 eV from the valence-band top, at a charge of −1. Methods can differ by half an eV or more on such a carrier, even on one structure.", "At a charge of +2 it has in effect become Se on Hg's site beside a vacancy of Se. No barrier to that change was calculated, so a plain vacancy may persist, with other levels. Only the nearest neighbours are listed, so longer bonds may be left out."]}, "run_times": {"this_property": ["Our DFT code, r²SCAN single point (8 atoms, 75 k-points): 6 s on 4 vCPUs (AMD EPYC).", "Our DFT code, HSE06 single point with band energies (8 atoms, 75 k-points, bands at 1 k-point): 32 s on 16 vCPUs (AMD EPYC).", "Our DFT code, r²SCAN single point with band energies (8 atoms, 5×5×5 k-mesh, bands at 4 k-points): 8 s on 4 vCPUs (AMD EPYC).", "Our DFT code, r²SCAN DFPT Γ-point phonons, permittivity and Born charges with their ground state (8 atoms, 147 k-points, further k-points of its own for the field's response): 46 s on 16 vCPUs (AMD EPYC).", "pydefect, finite-size charge corrections, 38 runs: 2 to 5 s each on 4 vCPUs, summing to 91 s.", "Its runs, timed or not, include those on the perfect crystal, and the semilocal search for the defect's structures."]}}